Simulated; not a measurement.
{"formula": "InGaP2", "space_group": "I-42d", "property": "point defect", "of": {"defect": "interstitial Ga"}, "method": {"name": "HSE06 supercell at one k-point, with the atoms held where r²SCAN left them after a search in PBEsol, and corrected for its size", "program": "VASP 6.6.1, with our DFT code for the band gap and the permittivities, and pydefect 0.10.1 for the correction", "known_error": "This sort of defect wasn't checked systematically, but donors' levels deeper than 0.1 eV were 0.3 eV from measured ones on average, and anion vacancies' 0.5 eV."}, "notes": ["Charges from +3 to +1 were calculated, in a supercell of 48 atoms whose images lie 10.6 Å apart. There, at one mean-value k-point, away from Γ, VASP relaxed seven defect structures with PBEsol, and then, with r²SCAN, the best at each charge that the defect held. A relaxation stops, often at its first step in the second functional, once it is predicted to gain under 4 meV more in the first or 8 meV in the second, and that gain is counted. One that runs out of steps may have up to 50 meV left. The size correction (after Kumagai and Oba) uses a static permittivity of 12.1 to 12.2 by axis.", "Each charge's spin was chosen in PBEsol, at a k-point that splits degenerate levels, so a higher one may be the true one. Only its likeliest places were calculated, so a lower one may have been missed. Only the nearest neighbours are listed, so longer bonds may be left out.", "A shallow level's depth isn't the hybrid's own, since the model takes its mass and permittivity from the study in r²SCAN.", "The remaining notes are on the crystal's structure and ground state.", "The gap in r²SCAN is typically 20 to 30% too narrow, by our tests."], "caution": "The crystal's structure or ground state is in some doubt; see the notes after the results.", "values": {"host_band_gap_eV": 1.97, "stable_charges": [3, 2, 1, 0], "further_charges_may_be_stable": true, "transition_levels": [{"charges": "+3/+2", "above_valence_band_eV": 0.29, "below_conduction_band_eV": 1.68}, {"charges": "+2/+1", "above_valence_band_eV": 0.6, "below_conduction_band_eV": 1.36}, {"charges": "+1/0", "above_valence_band_eV": 1.95, "below_conduction_band_eV": 0.01, "kind": "shallow donor"}]}, "structure": {"cell": {"a": 5.69, "c": 11.279}, "sites": [["In", "4a", 0, 0, 0], ["Ga", "4b", 0, 0, 0.5], ["P", "8d", 0.2771, 0.25, 0.125]], "relaxed_in": "r²SCAN", "starting_structure": "a calculated one from the Alexandria database"}, "ground_state": {"method": "r²SCAN", "program": "our DFT code", "energy_above_hull_meV_per_atom": 12, "magnetic_order": "none"}, "notes_on_the_results": {"notes": ["VASP then ran HSE06 on three of the defect's structures and on the perfect cell, with the atoms held. Those are the states that were stable in r²SCAN or might become so, and the hybrid hasn't tested any other charge. The valence-band top is the perfect cell's highest level, moved by r²SCAN's step from its k-point to the true top, and the gap of 2.0 eV is HSE06's by our DFT code.", "As the Fermi level rises through the gap, the defect's charge goes from +3 to +2, then +1, then 0. (+3/+2) lies 0.29 eV above the valence-band top and 1.68 eV below the conduction-band bottom. (+2/+1) lies 0.60 eV above the valence-band top and 1.36 eV below the conduction-band bottom. (+1/0) is shallow: no supercell had that charge, and a hydrogen-like model with a calculated band mass of 0.12 free-electron masses binds it by roughly 0.011 eV. No negative state was found to be stable in the gap.", "Counting from the valence-band top, the study from r²SCAN's energies, in the same gap, has (+3/+2) at 0.22 eV; (+2/+1) at 0.55 eV; (+1/0) shallow, about 0.011 eV from the conduction-band bottom by a hydrogen-like model.", "At a charge of +3, it has 4 P at 2.39 to 2.43 Å. At a charge of +2, with one unpaired electron and 36% of the atoms' spin on one Ga, it has 4 P at 2.45 to 2.48 Å, 2 Ga at 2.95 Å and 1 In at 2.96 Å. At a charge of +1, it has 4 P at 2.49 to 2.54 Å, 3 Ga at 2.91 to 2.97 Å and 3 In at 2.93 to 2.98 Å.", "No run was made at a charge of 0, so a deeper state there isn't ruled out. No run was made at a negative charge, since the search stops where PBEsol shows no level of the defect's own for more electrons, so such a state isn't ruled out. That near the valence-band top, and at so high a charge, (+3/+2) may not lie in the gap at all, given the error of the correction for the cell's size. Not every starting structure settled in the search for a distortion that traps an electron at a charge of +3, so a lower state at a charge of +2 may have been missed.", "The remaining notes are on the crystal's structure and ground state.", "Learned potentials relaxed some other structures of this formula and put them higher, and DFT didn't calculate them, so one may still be lower."]}, "run_times": {"this_property": ["Our DFT code, r²SCAN single point (8 atoms, 75 k-points): 7 s on 4 vCPUs (AMD EPYC).", "Our DFT code, HSE06 single point with band energies (8 atoms, 75 k-points, bands at 3 k-points): 41 s on 16 vCPUs (Intel Xeon).", "Our DFT code, r²SCAN single point with band energies (8 atoms, 5×5×5 k-mesh, bands at 4 k-points): 5 s on 4 vCPUs (AMD EPYC).", "Our DFT code, r²SCAN DFPT Γ-point phonons, permittivity and Born charges with their ground state (8 atoms, 75 k-points, 8×8×8 k-mesh for the density and further k-points of its own for the field's response): 34 s on 16 vCPUs (AMD EPYC).", "pydefect, finite-size charge corrections, 13 runs: 2 to 4 s each on 4 vCPUs, summing to 31 s.", "Its runs, timed or not, include those on the perfect crystal, and the semilocal search for the defect's structures."]}}